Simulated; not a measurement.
{"formula": "Cs3NpF7", "space_group": "Cm", "property": "refractive index and optical absorption", "method": {"name": "r²SCAN by independent particles, moved to HSE06's gap, without excitons, local fields, phonons or spin–orbit coupling", "program": "dft", "known_error": "We have no test on magnets, and in our tests on 54 other crystals with direct gaps over 1.2 eV, it missed the refractive index measured below the gap by 3% on average."}, "notes": ["Spin–orbit coupling, which is left out, splits a partly filled f shell, and may change the gap and this spectrum markedly.", "The onsets share the error of HSE06's gap. We have no test on such magnets, and in our tests on four magnetic dioxides of actinides HSE06 missed the measured gap by 0.3 eV on average.", "The remaining notes are on the crystal's structure and ground state.", "A partly filled 5f shell has several states in r²SCAN, and a calculation can end in one that is up to 0.1 eV per atom above the lowest, with another gap and another ranking of the magnetic orders.", "The ground state's moments on neptunium are the spins alone, without the orbital moments that spin–orbit coupling brings. The real moments on neptunium, and their order, may be quite different, or they may vanish.", "r²SCAN puts the filled 5f levels of neptunium too high and the empty ones too low, so the real gap may be much wider than r²SCAN's, as it was by 1.5 to 2 eV in our tests of three dioxides.", "With spin–orbit coupling a gap in r²SCAN is usually too narrow, so it needn't be nearer the real one than the gap without.", "r²SCAN can choose the wrong magnetic order, or give one to a crystal that really has none."], "caution": "Some of these results are doubtful; see the notes after them.", "values": {"refractive_index_at_long_wavelengths": 1.46, "electronic_permittivity": 2.14, "refractive_index_at_589_nm": 1.47, "birefringence_at_long_wavelengths": 0.007, "birefringence_at_589_nm": 0.007, "abbe_number": 81, "onset_of_direct_absorption_at_1_per_μm_eV": 7.07, "onset_above_band_gap_eV": 2.8, "onset_of_direct_absorption_at_10_per_μm_eV": 7.37, "direct_absorption_at_589_nm_per_μm": 0, "efficiency_of_an_ideal_solar_cell_0.5_μm_thick_by_direct_absorption_percent": 0.0}, "structure": {"cell": {"a": 9.469, "b": 8.97, "c": 7.663, "beta": 124.33}, "sites": [["Cs", "2a", 0, 0, 0], ["Cs", "4b", -0.0001, 0.2611, 0.5082], ["Np", "2a", 0.458, 0, 0.9774], ["F", "2a", 0.1627, 0, 0.769], ["F", "2a", 0.367, 0, 0.1904], ["F", "2a", 0.6271, 0, 0.863], ["F", "4b", 0.1261, 0.3292, 0.212], ["F", "4b", 0.3706, 0.2056, 0.7772]], "relaxed_in": "r²SCAN", "starting_structure": "a calculated one from the Alexandria database"}, "ground_state": {"method": "r²SCAN", "program": "dft", "energy_above_hull_meV_per_atom": 0, "magnetic_order": "antiferromagnetic"}, "notes_on_the_results": {"notes": ["Every transition is moved up by 2.30 eV, which makes the least direct gap 4.27 eV, as in HSE06. That is also its band gap.", "The transition across r²SCAN's least direct gap is forbidden or nearly so: its Kane energy 2|p|²/m is under 0.01 eV. No transition at that point up to 3.0 eV higher has a mean Kane energy of 1 eV.", "Direct absorption that is under 1 per μm, but can still matter in a thick piece, begins at the least direct gap of 4.27 eV.", "Some polarisation reaches 1 per μm at 4.27 eV, and each has done so by 7.08 eV. But they don't all reach it at once until 7.50 eV.", "Up to 11 eV, the mean ε₂, smoothed by 0.1 eV, has peaks of 0.98 at 8.9 eV, 0.97 at 9.3 eV and 0.63 at 10.5 eV.", "The shift exceeds the gap that it corrects, so the strength of the absorption near the edge is uncertain. Where that absorption is strong, the index is uncertain too, even at long wavelengths. In a magnet one shift for all transitions is crude, and those within an ion's own shell, which colour many such crystals, are missing. With Np, spin–orbit coupling could lower the edge by anything from almost nothing to about 1.2 eV, and no value from this spectrum is corrected for that. If p, d or f levels of Np form a band edge, spin–orbit coupling mixes them, which can brighten a weak or forbidden transition, though not one that parity forbids, and can shrink the spread between polarisations. r²SCAN misplaces the f levels of Np, so the transitions from or to them are unreliable."]}, "run_times": {"this_property": ["HSE06 single point with band energies, 2 runs (22 atoms, 18 k-points, bands at 6 k-points, spin-polarised): 6.5 to 17 min each on 32 vCPUs.", "PBEsol+U single point, 2 runs (22 atoms, 9 k-points, spin-polarised): 29 to 84 s each on 4 vCPUs (Intel Xeon).", "PBEsol+U single point (22 atoms, 9 k-points, spin-polarised): 48 s on 16 vCPUs (AMD EPYC).", "PBEsol+U search for the lowest filling of the orbitals (22 atoms, 9 k-points, spin-polarised, light settings): 7.2 min on 4 vCPUs (Intel Xeon).", "r²SCAN single point with independent-particle optics, 2 runs (22 atoms, 80 k-points, spin-polarised): 6.1 min (1 k-point for the optics, 62 empty bands) and 68 min (123 empty bands, k·p interpolation between the k-points) on 16 vCPUs (AMD EPYC).", "Together these used 33 vCPU-hours."]}}